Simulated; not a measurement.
{"formula": "Cr3Ni12Cu", "space_group": "P4/mmm", "property": "orbital make-up of the electronic states", "method": {"name": "r²SCAN, with Löwdin's projections of the states", "program": "our DFT code", "known_error": "In our tests on 61 crystals, our DFT code and VASP agreed within 0.05 eV on a centre and 1 point on a share nine times in ten, but another choice of orbitals often changes a share by 10 to 60% of itself, and typically moves a centre by 0.1 eV, or by 0.3 for an early metal's d and 0.7 for a metal's p."}, "notes": ["Our DFT code projects the states on free atoms' orbitals, made orthogonal by Löwdin's method, and our own script averages over energy, so counts and shares are approximate.", "A shell's centre is the mean energy of the middle 80% of its filled states, over all its element's atoms, and its marks are the means around their 10% and 90% points. Its count includes its share of the bonds, so a formally empty shell has one too.", "Energies are from the Fermi level, and states are counted down to −12 eV, or −17 for Cr 3d. A shell may have gaps between its marks, so its centre is a mean and needn't be a level. Weight in a distant band can pull a mark far out, and the centre too.", "Densities of states are of both spins, and are converged to about 5%, except beside narrow peaks and in dips. Those at the Fermi level are averaged over about 0.1 eV, so beside a steep edge they take in its tail.", "The rest of the states lies in shells that aren't named, such as most elements' outer s, or in no orbital, as between the atoms. Most metals' empty p shells aren't projected on, so their neighbours' counts and shares take in part of that weight.", "The remaining notes are on the crystal's structure and ground state.", "r²SCAN puts the magnetic metals Cr, Fe and Co too low in energy beside many of their compounds, so one that has been made can seem unstable, most of all where that element is among its competing phases.", "r²SCAN can give a metal moments that are too large, or that the real one lacks, and can choose the wrong order."], "values": {"filled_shells": {"Cr 3d": {"electrons_per_atom": 5.1, "centre_eV": -2.49, "lower_mark_eV": -4.7, "upper_mark_eV": -0.4}, "Ni 3d": {"electrons_per_atom": 8.8, "centre_eV": -2.13, "lower_mark_eV": -4.0, "upper_mark_eV": -0.6}, "Cu 3d": {"electrons_per_atom": 9.7, "centre_eV": -2.91, "lower_mark_eV": -4.4, "upper_mark_eV": -1.1}}, "states_at_the_fermi_level_per_eV_per_atom": 1.01, "mean_states_per_eV_per_atom_in_ranges_from_the_fermi_level": {"−1.5 to 0 eV": 1.79, "−0.3 to 0 eV": 1.27, "0 to 0.3 eV": 0.91, "0 to 1.5 eV": 0.71}, "shares_at_the_fermi_level_percent": {"Ni 3d": 72, "Cr 3d": 20, "Cu 3d": 2, "the rest": 6}, "states_at_the_fermi_level_per_eV_per_atom_of_its_element": {"Cr 3d": 1.1, "Ni 3d": 0.97, "Cu 3d": 0.35}}, "structure": {"cell": {"a": 3.518, "c": 14.101}, "sites": [["Cr", "1a", 0, 0, 0], ["Cr", "2g", 0, 0, 0.2517], ["Ni", "1c", 0.5, 0.5, 0], ["Ni", "1d", 0.5, 0.5, 0.5], ["Ni", "2h", 0.5, 0.5, 0.2513], ["Ni", "4i", 0, 0.5, 0.1261], ["Ni", "4i", 0, 0.5, 0.3764], ["Cu", "1b", 0, 0, 0.5]], "relaxed_in": "r²SCAN", "starting_structure": "a calculated one from the Alexandria database"}, "ground_state": {"method": "r²SCAN", "program": "our DFT code", "energy_above_hull_meV_per_atom": 31, "magnetic_order": "ferrimagnetic"}, "notes_on_the_results": {"notes": ["Within 1.5 eV of the Fermi level the density of states, per eV and atom and averaged over about 0.1 eV, is highest (2.37) at the lower end of that range. Within 1.5 eV of the Fermi level it is lowest (0.34) at +0.85 eV."]}, "run_times": {"this_property": ["Our DFT code, r²SCAN single point with density of states (16 atoms, 300 k-points, 1,805-point k-mesh for the density of states, spin-polarised): 86 s on 16 vCPUs (AMD EPYC)."]}}